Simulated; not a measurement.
{"formula": "CaCu2O4", "space_group": "I4_1/a", "property": "band gap", "method": {"name": "HSE06, without phonons or spin–orbit coupling, but for the values that name the coupling", "program": "dft", "known_error": "In our one test on a compound with trivalent Cu, Ag or Au, the mixed-valent AgO, HSE06's gap was a few tenths of an eV narrower than the measured one, though it often overstates other metals' gaps between d levels."}, "notes": ["If this gap lies between the filled and the empty d levels of Cu, HSE06 may overstate it, since in pyrite it sets such levels over 1 eV farther apart than GW does (Zhang and Jiang, 2021, Front. Chem. 9, 747972).", "HSE06's band edges were sought on its k-mesh, at points where the ground state's bands lie at or near their edges, and where its own levels pointed to a narrower gap. So a place that symmetry doesn't fix is usually taken from those bands, and is only rough.", "Coordinates of k are in the reciprocal axes of the conventional cell."], "caution": "The crystal's structure or ground state is in some doubt; see the notes after the results.", "values": {"band_gap_eV": 2.27, "gap_type": "indirect", "valence_top_at": "near k = (0.14, 0.43, 0)", "conduction_bottom_at": "Γ", "least_direct_gap_eV": 2.31, "least_direct_gap_at": "Γ", "band_gap_with_spin_orbit_eV": 2.27}, "structure": {"origin_choice": 2, "cell": {"a": 5.705, "c": 9.392}, "sites": [["Ca", "4a", 0, 0.25, 0.125], ["Cu", "8d", 0, 0, 0.5], ["O", "16f", 0.1423, 0.0247, 0.3257]], "relaxed_in": "r²SCAN", "starting_structure": "a calculated one from the Materials Project"}, "ground_state": {"method": "r²SCAN", "program": "dft", "energy_above_hull_meV_per_atom": 0, "band_gap_eV": 0.97, "magnetic_order": "none"}, "notes_on_the_results": {"notes": ["Spin–orbit coupling doesn't change the gap in r²SCAN on this structure, and so is taken not to change HSE06's.", "In hindsight, the test on AgO probably shows no error of HSE06's.", "The remaining notes are on the crystal's structure and ground state.", "Learned potentials relaxed some other structures of this formula and put them higher, and DFT didn't calculate them, so one may still be lower."]}, "run_times": {"this_property": ["HSE06 single point with band energies (14 atoms, 5×5×5 k-mesh, bands at 2 k-points): 63 s on 16 vCPUs (Intel Xeon).", "r²SCAN+SOC single point with band energies (14 atoms, 5×5×5 k-mesh, with a search for the band edges): 96 s on 16 vCPUs (AMD EPYC).", "Together these used 42 vCPU-minutes.", "Of these, the runs added for a study of the band edges with spin–orbit coupling used 26 vCPU-minutes."]}}